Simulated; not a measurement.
{"formula": "TaNb2Fe5B2", "space_group": "P4/mbm", "property": "relaxed structure and formation energy", "method": {"name": "r²SCAN", "program": "dft", "known_error": "On magnetic metals in our tests, it missed measured formation enthalpies by 0.08 eV per atom and volumes by 2% on average. Its competing phases and elements may have used any of our builds. Put on one zero, their energies agreed within 0.13 meV per atom in nine of ten, but about one magnetic run in fifty ended in another state."}, "notes": ["A learned potential took the relaxation's first steps, and DFT finished it. No distortion of lower symmetry was looked for, except any that an order of spins or orbitals brings, so the crystal may be unstable against one.", "The values with spin–orbit coupling rest on a further run, with no atom moved and the spins started along c. All the others leave it out.", "The hull is built from a list of measured and predicted phases of these elements, in the same method. Most of those were relaxed by a learned potential and then loosely by DFT, which in a few left the potential's cell as it was.", "In our tests the cohesive energies of 22 transition metals missed by 0.4 eV per atom on average, and a compound carries its elements' errors in proportion.", "The states at the Fermi level are averaged over about 0.1 eV.", "A label such as Fe1 counts that element's sites, in the structure's order.", "Our list of phases has no other structure of this formula, so none was compared.", "r²SCAN puts the magnetic metals Cr, Fe and Co too low in energy beside many of their compounds, so one that has been made can seem unstable, most of all where that element is among its competing phases. In our tests, the formation energies of CoSb, Co₂P, Zr₂Co, HfCo₂, FeGe, FeSi and Cr₃Si lay about 0.1 to 0.2 eV per atom above measured ones, but those of Pt's alloys with Cr or Fe (CrPt₃, FePt, FePt₃ and Fe₃Pt) lay about as far below.", "r²SCAN can give a metal moments that are too large, or that the real one lacks, and can choose the wrong order."], "caution": "Some of these results are doubtful; see the notes after them.", "values": {"formation_energy_eV_per_atom": -0.212, "energy_above_hull_meV_per_atom": 154, "cohesive_energy_eV_per_atom": 5.87, "band_gap_eV": 0.0, "states_at_fermi_level_per_eV_per_atom": 0.33, "unenhanced_sommerfeld_coefficient_mJ_per_K2_per_mol_of_atoms": 0.79, "density_g_per_cm3": 9.67, "volume_Å3_per_atom": 11.46, "magnetic_order": "ferrimagnetic", "kind_of_order_is_decided_in_this_method": false, "net_moment_μB_per_formula_unit": 0.37, "formation_energy_with_spin_orbit_eV_per_atom": -0.216, "band_gap_with_spin_orbit_eV": 0.0, "states_at_fermi_level_with_spin_orbit_per_eV_per_atom": 0.33, "dimensions_of_bonding": 3, "is_polar": false, "nearest_neighbours_Å": {"Fe–B": 2.09, "Ta–Fe": 2.53, "Nb–B": 2.54}, "neighbours": {"Ta": "8 Fe at 2.53 Å, 2 Ta at 3.01 Å and 4 Nb at 3.22 Å", "Nb": "3 B (1 at 2.54 and 2 at 2.61 Å), 10 Fe (2 at 2.63, 4 at 2.72 and 4 at 2.76 Å), 2 Nb at 3.01 Å and 2 Ta at 3.22 Å", "Fe1": "4 B at 2.10 Å, 4 Fe at 2.50 Å and 4 Nb at 2.63 Å", "Fe2": "2 B at 2.09 Å (92° apart), 4 Fe (1 at 2.50, 1 at 2.57 and 2 at 2.87 Å), 2 Ta at 2.53 Å and 4 Nb (2 at 2.72 and 2 at 2.76 Å)", "B": "6 Fe (4 at 2.09 and 2 at 2.10 Å) and 3 Nb (1 at 2.54 and 2 at 2.61 Å)"}, "lowest_mixture_of_other_formulas": [{"formula": "TaFe5", "space_group": "F-43m", "share_of_atoms": 0.6, "formation_energy_eV_per_atom": -0.043, "structure_is_from": "Alexandria"}, {"formula": "NbB", "space_group": "Cmcm", "share_of_atoms": 0.4, "formation_energy_eV_per_atom": -0.851, "structure_is_from": "the Materials Project"}], "energy_above_that_mixture_meV_per_atom": 154}, "structure": {"cell": {"a": 8.72, "c": 3.014}, "sites": [["Ta", "2a", 0, 0, 0], ["Nb", "4g", 0.1752, 0.6752, 0], ["Fe", "2c", 0, 0.5, 0.5], ["Fe", "8j", 0.0696, 0.2224, 0.5], ["B", "4g", 0.3815, 0.8815, 0]], "relaxed_in": "r²SCAN", "before_relaxation": {"source": "a calculated one from the Alexandria database", "space_group": "P4/mbm", "cell": {"a": 8.814, "c": 2.962}, "sites": [["Ta", "2a", 0, 0, 0], ["Nb", "4g", 0.1751, 0.6751, 0], ["Fe", "2c", 0, 0.5, 0.5], ["Fe", "8j", 0.0704, 0.2225, 0.5], ["B", "4g", 0.3809, 0.8809, 0]]}}, "notes_on_the_results": {"notes": ["The formation energy is relative to bcc Ta, bcc Nb, ferromagnetic bcc Fe and α-rhombohedral B.", "The magnetic order is undecided, since the lowest states are too close to rank with confidence."]}, "run_times": {"relaxation_and_ground_state": ["The learned potential PET-OMat, first guess at the structure, which DFT may not use (20 atoms): 8 s on 4 vCPUs (AMD EPYC).", "r²SCAN single point (20 atoms, 40 k-points, spin-polarised): 13 min on 4 vCPUs (Intel Xeon).", "r²SCAN single point, 6 runs (spin-polarised, light settings): from 51 s (20 atoms, 162 k-points) to 12 min (40 atoms, 128 k-points) on 16 vCPUs (Intel Xeon), summing to 32 min.", "r²SCAN single point, 3 runs (20 atoms, 224 k-points, spin-polarised, light settings): 7.6 to 8.7 min each on 32 vCPUs (Intel Xeon), summing to 25 min.", "r²SCAN relaxation, 7 runs (spin-polarised): from 33 s (20 atoms, 162 k-points, 6 steps) to 4.8 min (40 atoms, 90 k-points, 6 steps) on 16 vCPUs, summing to 11 min.", "r²SCAN single point (20 atoms, 224 k-points, light settings): 35 s on 4 vCPUs (Intel Xeon).", "r²SCAN single point, 81 runs (spin-polarised): from 18 s (20 atoms, 162 k-points, light settings) to 6.9 min (20 atoms, 224 k-points, light settings) on 16 vCPUs, summing to 2.0 h.", "r²SCAN relaxation, 2 runs (40 atoms, 90 k-points, spin-polarised, 6 steps): 12 to 20 min each on 16 vCPUs.", "r²SCAN single point with band energies (20 atoms, 352 k-points, bands at 136 k-points, spin-polarised): 78 s on 16 vCPUs (Intel Xeon).", "r²SCAN single point with density of states (20 atoms, 108 k-points, 864-point k-mesh for the density of states, spin-polarised): 44 s on 16 vCPUs (Intel Xeon).", "r²SCAN+SOC single point with density of states (20 atoms, 108 k-points, 864-point k-mesh for the density of states): 2.2 min on 16 vCPUs (Intel Xeon).", "Together these used 67 vCPU-hours."]}}